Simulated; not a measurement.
{"formula": "SnTeSe4", "space_group": "C2/m", "property": "electronic permittivity and Born charges", "method": {"name": "HSE06 perturbation theory, with the ions held, on the structure from r²SCAN+rVV10", "program": "dft", "known_error": "In our tests of HSE06 on 19 crystals without moments, the electronic permittivity was typically 2% from the measured one, and at worst 35% too low."}, "notes": ["The structure's stability wasn't tested in HSE06.", "The values leave out spin–orbit coupling."], "caution": "Some of these results are doubtful; see the notes after them.", "structure": {"cell": {"a": 12.688, "b": 3.883, "c": 6.71, "beta": 100.12}, "sites": [["Sn", "2a", 0, 0, 0], ["Te", "2d", 0, 0.5, 0.5], ["Se", "4i", 0.1316, 0, 0.3676], ["Se", "4i", 0.3716, 0, 0.114]], "relaxed_in": "r²SCAN+rVV10", "starting_structure": "a calculated one from the Open Quantum Materials Database"}, "values": {"electronic_permittivity": null, "refractive_index": null, "principal_refractive_indices": null, "birefringence": null, "reflectance_below_the_gap": null, "electronic_polarisability_Å3_per_formula_unit": null, "electronic_permittivity_tensor": null, "born_charges_e": null}, "ground_state": {"method": "r²SCAN+rVV10", "program": "dft", "energy_above_hull_meV_per_atom": 15, "magnetic_order": "none"}, "notes_on_the_results": {"notes": ["Those differ slightly, which adds to the error of any difference between the runs, and can by itself fail a check.", "The numbers that follow are only as calculated, and are too unsure to count as results. The response to a field didn't converge with the k-points of our usual mesh, and no finer one was run.", "Electronic permittivity ε∞, with the ions held: 15.42 along b, and from 7.72 to 14.33 in the plane of a and c, with a mean of 12.49. Well below the gap and above the vibrations, the mean gives a refractive index of 3.534, and the birefringence is 1.149. Light that passes straight through the layers has indices of 3.785 and 3.927, which differ by 0.142.", "Born charges in e, as means over directions: Sn +4.42 (principal values +1.13, +5.09 and +7.05), Te +6.18 (principal values +1.94, +6.72 and +9.89), Se1 −2.87 (principal values −5.49, −2.64 and −0.48), Se2 −2.44 (principal values −4.51, −2.00 and −0.80).", "Where the gap without exact exchange is narrow or closed, as it is here, HSE06's electronic permittivity can be far off.", "The remaining notes are on the crystal's structure and ground state.", "The crystal's relaxation began in space group P-1 with 6 atoms in the primitive cell, and ended within 0.03 Å of the higher symmetry of space group C2/m.", "In r²SCAN+rVV10, a gap as narrow as this crystal's is often half the real one, or less."]}, "run_times": {"this_property": ["HSE06 single point (6 atoms, 60 k-points): 15 s on 16 vCPUs (AMD EPYC).", "HSE06 DFPT permittivity and Born charges with their ground state (6 atoms, 60 k-points): 21 min on 16 vCPUs (Intel Xeon).", "r²SCAN DFPT permittivity and Born charges with their ground state (6 atoms, 60 k-points): 74 s on 16 vCPUs (AMD EPYC).", "r²SCAN DFPT permittivity and Born charges with their ground state (6 atoms, 128 k-points, 432-point k-mesh for the density and further k-points of its own for the field's response): 2.5 min on 16 vCPUs (AMD EPYC).", "Together these used 6.7 vCPU-hours."]}}